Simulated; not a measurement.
{"formula": "Ti2O", "space_group": "P-3m1", "property": "surface energy and work function", "of": {"face": "(1 0 -1 0)", "termination": "half a plane of O, with Ti at 0.85 Å beneath it as cut"}, "method": {"name": "r²SCAN on a slab", "program": "dft", "known_error": "In our r²SCAN tests, work functions were 0.2 eV too low on average and up to 0.7 (37 faces of 16 crystals), and five elements' mean surface energies within 21% of measurement; compounds' are untested."}, "notes": ["The surface stress is rough: in our test on one face of a metal, it went from 0.8 to 1.9 N/m with the mesh and the thickness.", "The cut leaves half of one plane on each side, and a face that ends in a whole plane can have very different values.", "The cut breaks 42.2 Ti–Ti (2.80 to 3.10 Å) and 21.1 Ti–O (2.14 Å) bonds per nm², for the two new faces together.", "The slab is bare and stoichiometric. A learned potential (PET-OMat) chose its cut and starting positions, from which r²SCAN relaxed it. A reconstruction may have been missed, and no other thickness was tried.", "The remaining notes are on the crystal's structure and ground state.", "A real form can lie above another if it is made at high pressure or temperature. DFT can also misrank two forms, as r²SCAN puts rutile above anatase, and hcp Co above bcc."], "caution": "The crystal's structure or ground state is in some doubt; see the notes after the results.", "values": {"surface_energy_J_per_m2": 2.31, "work_function_eV": 4.1, "tensile_surface_stress_averaged_over_directions_N_per_m": 1.6, "outer_atoms_move_out_from_slab_middle_A": {"O": -0.15}}, "structure": {"cell": {"a": 2.952, "c": 4.813}, "sites": [["Ti", "2d", "1/3", "2/3", 0.2688], ["O", "1a", 0, 0, 0]], "relaxed_in": "r²SCAN", "starting_structure": "a calculated one from the Materials Project", "slab": {"atoms": 36, "thickness_A": 15.3, "surface_cell": {"a": 4.81, "b": 5.9, "gamma": 90.0}}}, "ground_state": {"method": "r²SCAN", "program": "dft", "energy_above_hull_meV_per_atom": 6, "magnetic_order": "none"}, "notes_on_the_results": {"notes": ["Another cut of this face gives 2.45 J/m², as the mean of its two sides.", "The remaining notes are on the crystal's structure and ground state.", "The crystal lies 6 meV per atom above another structure of this formula, one built by analogy with a form of Ti₆O₂N, in space group Pnnm."]}, "run_times": {"this_property": ["The learned potential PET-OMat, first guess at the structure, which DFT may not use (3 atoms): 10 s on 4 vCPUs (AMD EPYC).", "The learned potential PET-OMat, screening and relaxations of candidate slabs, 3 runs (at most 112 atoms): from 18 s (1 face) to 91 s (12 faces) on 16 vCPUs, summing to 2.1 min.", "r²SCAN relaxation in a fixed cell, 4 runs (cell with vacuum): from 56 s (21 atoms, 91 k-points, 6 steps) to 1.8 min (18 atoms, 104 k-points, 6 steps) on 16 vCPUs (AMD EPYC), summing to 5.8 min.", "r²SCAN single point, 6 runs: from 11 s (18 atoms, 209 k-points, cell with vacuum) to 30 s (6 atoms, 3,120 k-points) on 16 vCPUs, summing to 2.2 min.", "r²SCAN single point, 2 runs (3 atoms): 25 s (5,510 k-points) and 33 s (5,928 k-points) on 4 vCPUs (AMD EPYC).", "Together these used 2.8 vCPU-hours.", "These runs were for 4 cuts of its faces together."]}}